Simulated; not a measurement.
{"formula": "YMoB4", "space_group": "Pbam", "property": "dielectric response", "method": {"name": "r²SCAN perturbation theory, at 0 K", "program": "dft", "known_error": "In our tests against measurements, in r²SCAN, electronic permittivities over 5, in transition metals' compounds, were typically 16% too high (12 crystals), and static ones from 20 to 40 were 16% off (20, mostly measured at room temperature)."}, "notes": ["In our tests on crystals that have gaps under 1.5 eV and no Pb or Bi, the electronic permittivity was up to 40% off.", "The indices and the reflectance, at normal incidence, hold well below the gap and above the vibrations, and the polarisability is by Clausius and Mossotti's relation. A single permittivity is a mean over directions, and the single index and the reflectance follow from the mean electronic permittivity. The principal indices are listed lowest first, and the birefringence is their spread.", "Tensors have x along a and y in the plane of a and b, and a Born tensor is that of the atom at its site's listed position, with a row for each direction of the field. An element's sites are numbered in the structure's order.", "The listed frequencies are harmonic, at Γ and transverse, with each degenerate set given once. Stability away from Γ wasn't calculated.", "The remaining notes are on the crystal's structure and ground state.", "In an intermetallic compound, boride, carbide or silicide of a transition metal, the gap in r²SCAN can be too wide as well as too narrow."], "caution": "Some of these results are doubtful; see the notes after them.", "values": {"static_permittivity": 35.9, "electronic_permittivity": 30.1, "ionic_permittivity": 5.85, "refractive_index": 5.48, "principal_refractive_indices": [5.31, 5.361, 5.766], "birefringence": 0.456, "reflectance_below_the_gap": 0.478, "electronic_polarisability_Å3_per_formula_unit": 13.7, "static_permittivity_tensor": [[40.8, 0, 0], [0, 33.9, 0], [0, 0, 33.1]], "electronic_permittivity_tensor": [[33.3, 0, 0], [0, 28.2, 0], [0, 0, 28.7]], "born_charges_e": [{"site": "Y", "mean": 4.02, "tensor": [[4.88, -0.55, 0], [0.29, 3.82, 0], [0, 0, 3.36]]}, {"site": "Mo", "mean": -3.39, "tensor": [[-4.19, -1.43, 0], [-1.35, -3.7, 0], [0, 0, -2.27]]}, {"site": "B1", "mean": 0.03, "tensor": [[0.02, 0.8, 0], [-0.17, -0.26, 0], [0, 0, 0.33]]}, {"site": "B2", "mean": -0.29, "tensor": [[-0.76, 0.09, 0], [0.74, -0.38, 0], [0, 0, 0.27]]}, {"site": "B3", "mean": 0.03, "tensor": [[0.23, -0.07, 0], [-0.62, 0.02, 0], [0, 0, -0.15]]}, {"site": "B4", "mean": -0.4, "tensor": [[-0.17, -0.2, 0], [-0.58, 0.51, 0], [0, 0, -1.54]]}], "infrared_active_frequencies_cm-1": [130, 181, 198, 203, 209, 234, 243, 378, 389, 423, 435, 448, 472, 484, 540, 558, 561, 598, 613, 620, 631, 684, 698, 762, 779, 830, 830], "permittivity_that_each_adds": [0.04, 0.48, 0.19, 1.27, 1.15, 1.75, 0.52, 0.0, 0.01, 0.0, 0.01, 0.14, 0.02, 0.01, 0.02, 0.01, 0.16, 0.0, 0.01, 0.0, 0.01, 0.01, 0.0, 0.04, 0.0, 0.0, 0.0], "other_optical_frequencies_cm-1": [133, 155, 157, 182, 184, 194, 196, 207, 248, 248, 252, 253, 328, 332, 386, 423, 457, 458, 475, 520, 531, 533, 538, 553, 569, 577, 580, 601, 614, 618, 625, 626, 640, 697, 759, 774, 799, 803, 829, 843, 863, 870], "highest_polar_longitudinal_frequency_cm-1": 830}, "structure": {"cell": {"a": 6.024, "b": 11.638, "c": 3.623}, "sites": [["Y", "4g", 0.1272, 0.1496, 0], ["Mo", "4g", 0.1285, 0.417, 0], ["B", "4h", 0.0241, 0.6933, 0.5], ["B", "4h", 0.1138, 0.5473, 0.5], ["B", "4h", 0.1339, 0.9682, 0.5], ["B", "4h", 0.2141, 0.8142, 0.5]], "relaxed_in": "r²SCAN", "starting_structure": "a measured one from the Crystallography Open Database"}, "ground_state": {"method": "r²SCAN", "program": "dft", "energy_above_hull_meV_per_atom": 0, "magnetic_order": "none"}, "notes_on_the_results": {"notes": ["The k-mesh may be coarse for the vibrations. It wasn't refined further, since a small error in their forces would change the static permittivity by under 4%.", "The least direct gap is only 0.46 eV in r²SCAN, whose gaps are usually too narrow, so the electronic permittivity and the figures that grow with it may be too large. In our tests r²SCAN's ε∞ was 7% above measurement in GaAs, but 29% in Cu₂O, whose band edge has d states.", "Of the 5.85 that the ions add to the mean permittivity, 1.75 comes from the vibration at 234 cm⁻¹ (kinetic energy 55% Y and 42% Mo), 1.27 from that at 203 cm⁻¹ (57% Y and 41% Mo) and 1.15 from that at 209 cm⁻¹ (53% Y and 44% Mo). The lowest vibration that adds 0.1 or more is at 181 cm⁻¹ (92% Y), and adds 0.48. The polar vibrations' mean frequency, weighted by what each adds and taken over inverse squares, is 221 cm⁻¹.", "The lowest optical vibration's kinetic energy is 49% Y and 43% Mo, and the highest one's 100% B.", "The structure's symmetry forbids piezoelectricity."]}, "run_times": {"this_property": ["r²SCAN DFPT Γ-point phonons, permittivity and Born charges with their ground state (24 atoms, 162 k-points, 750-point k-mesh for the density and further k-points of its own for the field's response): 3.0 min on 16 vCPUs (AMD EPYC)."]}}